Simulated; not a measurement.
{"series": "Permittivity and gap: anatase TiO₂ with n times 1 Ga for Ti and 1 Sb for Ti, in the lowest arrangement found, stress-free", "what_changes": "the share", "about": "These values are gathered from the members' own records, and the series may have further members that aren't given here. A pair of members is compared in the methods that have both. The methods disagree on it if two put it in opposite orders, each by more than any stated margin, and it's otherwise too close to tell if one is within that margin. Signs are counted likewise. A percentage is null where the mean size is within the margin. Agreement between methods doesn't show that they're right.", "quantities": [{"quantity": "1000 over the mean static permittivity", "methods_and_checks": [{"for": ["n = 0"], "about": "DFT in VASP at 0 K, in small ordered cells, from structures that the learned potential PET-MAD proposed. Each functional has its own relaxations. A ferroelectric cell's permittivity is that of one frozen domain. So a dopant or strain that makes it more polar can lower it here, and yet raise it at room temperature, by bringing the Curie point nearer. No such permittivity has a check against measurements. Of the checks against measurements that bear on such cells, r²SCAN+rVV10 passed 1 and missed 2, as the members' records say."}, {"for": ["n = 1 in 16 formula units, Ti₁₄GaSbO₃₂", "n = 1 in 8 formula units, Ti₆GaSbO₁₆", "n = 2 in 8 formula units, Ti₄Ga₂Sb₂O₁₆", "n = 4 in 8 formula units, Ga₄Sb₄O₁₆"], "about": "DFT in VASP at 0 K, in small ordered cells, from structures that the learned potential PET-MAD proposed. Each functional has its own relaxations. A ferroelectric cell's permittivity is that of one frozen domain. So a dopant or strain that makes it more polar can lower it here, and yet raise it at room temperature, by bringing the Curie point nearer. No such permittivity has a check against measurements. Of the checks against measurements that bear on such cells, r²SCAN+rVV10 passed 1 and missed 3, as the members' records say. It missed the check of changes with doping and alloying. A doped cell is one arrangement in one shape of cell, either of which can decide the sign of a change."}], "members": [{"member": "n = 0", "r²SCAN+rVV10": 21.0, "PBEsol": 19.3, "LDA": 22.4}, {"member": "n = 1 in 16 formula units, Ti₁₄GaSbO₃₂", "r²SCAN+rVV10": 24.1, "PBEsol": 21.9, "LDA": 26.1}, {"member": "n = 1 in 8 formula units, Ti₆GaSbO₁₆", "note": "As the cell repeats, its added Ga and Sb atoms form endless sheets of sites under 4 Å apart.", "r²SCAN+rVV10": 29.8, "PBEsol": 28.0, "LDA": 32.2}, {"member": "n = 2 in 8 formula units, Ti₄Ga₂Sb₂O₁₆", "note": "As the cell repeats, its added Sb and Ga atoms form endless rows of sites under 4 Å apart. By formal charges, its ions' shifts give a polarisation in µC/cm² of 2.3 in r²SCAN+rVV10, 1.8 in PBEsol and 1.8 in the LDA.", "r²SCAN+rVV10": 50.5, "PBEsol": 48.5, "LDA": 52.8}, {"member": "n = 4 in 8 formula units, Ga₄Sb₄O₁₆", "note": "As the cell repeats, its added Ga and Sb atoms form an endless network of sites under 4 Å apart.", "r²SCAN+rVV10": 97.5, "PBEsol": 90.5, "LDA": 95.7}], "agreement": {"margin": 0.8, "all methods": {"on_each_member's_sign": {"agree": 5, "disagree": 0}, "on_each_pair's_order": {"agree": 10, "disagree": 0}}, "PBEsol against r²SCAN+rVV10": {"on_each_member's_sign": {"agree": 5, "disagree": 0}, "on_each_pair's_order": {"agree": 10, "disagree": 0}, "mean_difference": -2.94, "mean_absolute_difference_as_percent_of_the_mean_size": 6.6, "mean_absolute_difference_in_changes_between_members_as_percent_of_their_mean_size": 6.1}, "LDA against r²SCAN+rVV10": {"on_each_member's_sign": {"agree": 5, "disagree": 0}, "on_each_pair's_order": {"agree": 10, "disagree": 0}, "mean_difference": 1.26, "mean_absolute_difference_as_percent_of_the_mean_size": 4.4, "mean_absolute_difference_in_changes_between_members_as_percent_of_their_mean_size": 5.2}}}, {"quantity": "the permittivity between fields of ±1 MV/cm along the most polarisable axis", "methods_and_checks": [{"for": ["n = 0"], "about": "DFT in VASP at 0 K, in small ordered cells, from structures that the learned potential PET-MAD proposed. Each functional has its own relaxations. Of the checks against measurements that bear on such cells, r²SCAN+rVV10 passed none and missed 1, as the members' records say."}, {"for": ["n = 1 in 16 formula units, Ti₁₄GaSbO₃₂", "n = 1 in 8 formula units, Ti₆GaSbO₁₆", "n = 2 in 8 formula units, Ti₄Ga₂Sb₂O₁₆", "n = 4 in 8 formula units, Ga₄Sb₄O₁₆"], "about": "DFT in VASP at 0 K, in small ordered cells, from structures that the learned potential PET-MAD proposed. Each functional has its own relaxations. Of the checks against measurements that bear on such cells, r²SCAN+rVV10 passed none and missed 1, as the members' records say. A doped cell is one arrangement in one shape of cell, either of which can decide the sign of a change."}], "members": [{"member": "n = 0", "r²SCAN+rVV10": 57.3, "PBEsol": 62.6, "LDA": 53.1}, {"member": "n = 1 in 16 formula units, Ti₁₄GaSbO₃₂", "r²SCAN+rVV10": 50.1, "PBEsol": 55.0, "LDA": 45.4}, {"member": "n = 1 in 8 formula units, Ti₆GaSbO₁₆", "note": "As the cell repeats, its added Ga and Sb atoms form endless sheets of sites under 4 Å apart.", "r²SCAN+rVV10": 40.6, "PBEsol": 43.3, "LDA": 36.8}, {"member": "n = 2 in 8 formula units, Ti₄Ga₂Sb₂O₁₆", "note": "As the cell repeats, its added Sb and Ga atoms form endless rows of sites under 4 Å apart.", "r²SCAN+rVV10": 20.4, "PBEsol": 21.8, "LDA": 19.9}, {"member": "n = 4 in 8 formula units, Ga₄Sb₄O₁₆", "note": "As the cell repeats, its added Ga and Sb atoms form an endless network of sites under 4 Å apart.", "r²SCAN+rVV10": 11.2, "PBEsol": 12.2, "LDA": 11.3}], "agreement": {"margin": 1.6, "all methods": {"on_each_member's_sign": {"agree": 5, "disagree": 0}, "on_each_pair's_order": {"agree": 10, "disagree": 0}}, "PBEsol against r²SCAN+rVV10": {"on_each_member's_sign": {"agree": 5, "disagree": 0}, "on_each_pair's_order": {"agree": 10, "disagree": 0}, "mean_difference": 3.06, "mean_absolute_difference_as_percent_of_the_mean_size": 8.5, "mean_absolute_difference_in_changes_between_members_as_percent_of_their_mean_size": 9.9}, "LDA against r²SCAN+rVV10": {"on_each_member's_sign": {"agree": 5, "disagree": 0}, "on_each_pair's_order": {"agree": 10, "disagree": 0}, "mean_difference": -2.62, "mean_absolute_difference_as_percent_of_the_mean_size": 7.4, "mean_absolute_difference_in_changes_between_members_as_percent_of_their_mean_size": 10.9}}}, {"quantity": "the gap, in eV", "methods_and_checks": [{"for": ["n = 0"], "about": "DFT in VASP at 0 K, in small ordered cells, from structures that the learned potential PET-MAD proposed. Each functional has its own relaxations, but for the hybrids and any G₀W₀, which are on the r²SCAN+rVV10 structures. Of the checks against measurements that bear on such cells, HSE06 passed 1 and missed none, as the members' records say."}, {"for": ["n = 1 in 16 formula units, Ti₁₄GaSbO₃₂", "n = 1 in 8 formula units, Ti₆GaSbO₁₆", "n = 2 in 8 formula units, Ti₄Ga₂Sb₂O₁₆", "n = 4 in 8 formula units, Ga₄Sb₄O₁₆"], "about": "DFT in VASP at 0 K, in small ordered cells, from structures that the learned potential PET-MAD proposed. Each functional has its own relaxations, but for the hybrids and any G₀W₀, which are on the r²SCAN+rVV10 structures. Of the checks against measurements that bear on such cells, HSE06 passed 1 and missed none, as the members' records say. A doped cell is one arrangement in one shape of cell, either of which can decide the sign of a change."}], "members": [{"member": "n = 0", "r²SCAN+rVV10": 2.55, "PBEsol": 2.14, "LDA": 2.11, "HSE06": 3.69, "dielectric-dependent hybrid": 3.5, "G₀W₀": 3.91}, {"member": "n = 1 in 16 formula units, Ti₁₄GaSbO₃₂", "r²SCAN+rVV10": 2.65, "PBEsol": 2.27, "LDA": 2.23, "HSE06": 3.82, "dielectric-dependent hybrid": 3.72}, {"member": "n = 1 in 8 formula units, Ti₆GaSbO₁₆", "note": "As the cell repeats, its added Ga and Sb atoms form endless sheets of sites under 4 Å apart.", "r²SCAN+rVV10": 2.67, "PBEsol": 2.27, "LDA": 2.25, "HSE06": 3.83, "dielectric-dependent hybrid": 3.8}, {"member": "n = 2 in 8 formula units, Ti₄Ga₂Sb₂O₁₆", "note": "As the cell repeats, its added Sb and Ga atoms form endless rows of sites under 4 Å apart.", "r²SCAN+rVV10": 3.22, "PBEsol": 2.75, "LDA": 2.77, "HSE06": 4.46, "dielectric-dependent hybrid": 4.67}, {"member": "n = 4 in 8 formula units, Ga₄Sb₄O₁₆", "note": "As the cell repeats, its added Ga and Sb atoms form an endless network of sites under 4 Å apart.", "r²SCAN+rVV10": 2.54, "PBEsol": 1.72, "LDA": 1.95, "HSE06": 3.73, "dielectric-dependent hybrid": 4.39}], "agreement": {"margin": 0.02, "all methods": {"on_each_member's_sign": {"agree": 5, "disagree": 0}, "on_each_pair's_order": {"agree": 6, "disagree": 3, "too_close_to_tell": 1}}, "PBEsol against r²SCAN+rVV10": {"on_each_member's_sign": {"agree": 5, "disagree": 0}, "on_each_pair's_order": {"agree": 8, "disagree": 0, "too_close_to_tell": 2}, "mean_difference": -0.496, "mean_absolute_difference_as_percent_of_the_mean_size": 18.2, "mean_absolute_difference_in_changes_between_members_as_percent_of_their_mean_size": 64.2}, "LDA against r²SCAN+rVV10": {"on_each_member's_sign": {"agree": 5, "disagree": 0}, "on_each_pair's_order": {"agree": 8, "disagree": 0, "too_close_to_tell": 2}, "mean_difference": -0.464, "mean_absolute_difference_as_percent_of_the_mean_size": 17.0, "mean_absolute_difference_in_changes_between_members_as_percent_of_their_mean_size": 25.0}, "HSE06 against r²SCAN+rVV10": {"on_each_member's_sign": {"agree": 5, "disagree": 0}, "on_each_pair's_order": {"agree": 8, "disagree": 0, "too_close_to_tell": 2}, "mean_difference": 1.18, "mean_absolute_difference_as_percent_of_the_mean_size": 43.3, "mean_absolute_difference_in_changes_between_members_as_percent_of_their_mean_size": 15.5}, "dielectric-dependent hybrid against r²SCAN+rVV10": {"on_each_member's_sign": {"agree": 5, "disagree": 0}, "on_each_pair's_order": {"agree": 6, "disagree": 2, "too_close_to_tell": 2}, "mean_difference": 1.29, "mean_absolute_difference_as_percent_of_the_mean_size": 47.3, "mean_absolute_difference_in_changes_between_members_as_percent_of_their_mean_size": 147.3}}}]}